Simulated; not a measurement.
{"formula": "Sr8Cr3N8", "space_group": "C2/m", "property": "refractive index and optical absorption", "method": {"name": "r²SCAN by independent particles, moved to HSE06's gap, without excitons, local fields, phonons or spin–orbit coupling", "program": "dft", "known_error": "We have no test on magnets, and in our tests on 54 other crystals with direct gaps over 1.2 eV, it missed the refractive index measured below the gap by 3% on average."}, "notes": ["HSE06 can open a false gap in a magnetic chalcogenide, pnictide or intermetallic compound of V, Cr, Fe, Co or Ni that is really a metal, or make a real gap far too wide: in one of our tests three times the measured one.", "The onsets share the error of HSE06's gap. In our tests on 44 magnetic insulators of 3d metals, HSE06 missed the measured gap, mostly an edge of absorption, by 0.7 eV on average, and was usually too wide.", "The remaining notes are on the crystal's structure and ground state.", "r²SCAN can choose the wrong magnetic order, or give one to a crystal that really has none.", "r²SCAN puts the magnetic metals Cr, Fe and Co too low in energy beside many of their compounds, so this crystal's energy above the hull may be too high."], "caution": "Some of these results are doubtful; see the notes after them.", "values": {"refractive_index_at_long_wavelengths": 3.55, "electronic_permittivity": 12.6, "refractive_index_at_589_nm": 2.58, "refractive_index_at_589_nm_by_polarisation": {"at 30° from a": 2.33, "along b": 2.6, "at 13° from c": 2.84}, "birefringence_at_long_wavelengths": 0.88, "birefringence_at_589_nm": 0.511, "abbe_number": null, "onset_of_direct_absorption_at_1_per_μm_eV": 0.55, "onset_above_band_gap_eV": 0.07, "onset_of_direct_absorption_at_10_per_μm_eV": 0.68, "direct_absorption_at_589_nm_per_μm": 12, "efficiency_of_an_ideal_solar_cell_0.5_μm_thick_by_direct_absorption_percent": 13.0}, "structure": {"cell": {"a": 19.042, "b": 5.301, "c": 7.594, "beta": 106.91}, "sites": [["Sr", "4i", 0.0975, 0, 0.4498], ["Sr", "4i", 0.1669, 0, 0.9691], ["Sr", "4i", 0.3027, 0, 0.6997], ["Sr", "4i", 0.4696, 0, 0.23], ["Cr", "2a", 0, 0, 0], ["Cr", "4i", 0.3126, 0, 0.2972], ["N", "4i", 0.026, 0, 0.7926], ["N", "4i", 0.2274, 0, 0.3332], ["N", "4i", 0.3182, 0, 0.0779], ["N", "4i", 0.3916, 0, 0.4813]], "relaxed_in": "r²SCAN", "starting_structure": "a calculated one from the Materials Project"}, "ground_state": {"method": "r²SCAN", "program": "dft", "energy_above_hull_meV_per_atom": 58, "magnetic_order": "antiferromagnetic"}, "notes_on_the_results": {"notes": ["Every transition is moved up by 0.34 eV, which makes the least direct gap 0.54 eV, as in HSE06. The band gap in HSE06 is 0.47 eV, and without phonons nothing is absorbed between the two.", "The transition across r²SCAN's least direct gap is weak: its Kane energy 2|p|²/m is 0.07 eV, as a mean over polarisations. The first transition at that point whose mean Kane energy is 1 eV or more lies 2.30 eV higher.", "Some polarisation reaches 1 per μm at 0.54 eV, and at 0.65 eV all of them do, a spread of 0.10 eV. The first polarisation lies at 20° from b and the last at 31° from a, 85° apart.", "Up to 8 eV, the mean ε₂, smoothed by 0.1 eV, has peaks of 14 at 0.8 eV, 5.6 at 2.8 eV and 7.3 at 5.3 eV.", "Light of 589 nm lies above the direct gap, so the index there is the real part of a complex one, which we haven't tested and which can change fast with the wavelength. The mean index rises by 0.2067 from 656 to 486 nm, for an Abbe number of 7.7, which doesn't count, since the crystal absorbs at or near those wavelengths.", "Sunlight (AM1.5G) offers 66.8 mA/cm² above the band gap of 0.47 eV, of which a film 500 nm thick on a mirror, with no reflection at its front, absorbs 64.7 by direct transitions. With only the radiative loss of a perfect absorber with that gap, a film's efficiency would be 13.0%. That is as uncertain as the absorption near the edge.", "The shift exceeds the gap that it corrects, so the strength of the absorption near the edge is uncertain. Where that absorption is strong, the index is uncertain too, even at long wavelengths. In a magnet one shift for all transitions is crude, and those within an ion's own shell, which colour many such crystals, are missing. Its magnetic order, with its orbitals, has less symmetry than the given structure, and so adds to any difference between polarisations. Domains, or warmth, would average that part out.", "The remaining notes are on the crystal's structure and ground state.", "In its magnetic order, a distortion shifts atoms by up to 0.02 Å, which is averaged out in the structure that is given.", "Calculated moments can open a gap as narrow as this crystal's in one that is really a metal, as r²SCAN's do in TaSe₂, though a real gap may also be wider."]}, "run_times": {"this_property": ["HSE06 single point with band energies, 3 runs (76 atoms, 4 k-points, spin-polarised): from 66 s (bands at 1 k-point) to 3.9 min (bands at 7 k-points) on 32 vCPUs, summing to 7.1 min.", "PBEsol+U single point, 2 runs (76 atoms, 4 k-points, spin-polarised): 23 to 80 s each on 16 vCPUs.", "PBEsol+U search for the lowest filling of the orbitals (76 atoms, 4 k-points, spin-polarised, light settings): 31 min on 16 vCPUs (AMD EPYC).", "r²SCAN single point with independent-particle optics (76 atoms, 96 k-points, 826 bands, k·p interpolation between the k-points, spin-polarised): 40 min on 32 vCPUs (Intel Xeon).", "r²SCAN single point with independent-particle optics (76 atoms, 96 k-points, 1 k-point for the optics, 310 empty bands, spin-polarised): 46 min on 32 vCPUs (Intel Xeon).", "Together these used 58 vCPU-hours."]}}